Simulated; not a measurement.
{"formula": "KOsF6", "space_group": "R-3", "property": "lattice thermal conductivity", "of": {"temperature_K": 600}, "method": {"name": "the phonons' Boltzmann equation with three-phonon, four-phonon and isotope scattering but none by spins, and wave-like tunnelling between branches, on forces from r²SCAN", "program": "The DFT code, phono3py 4.13 and FourPhonon 1.3, with our own scripts for the force constants", "known_error": "In our tests near 300 K, some in PBEsol, crystals that were too anharmonic for this method or had imaginary modes came out at 0.3 to 4 times the measured value."}, "notes": ["The forces are those of the antiferromagnetic state that was calculated, at 0 K. Heat that the spins carry is left out, and so is their scattering of phonons. That scattering would lower the lattice's part, above all where the spins are disordered. In our test at 300 K, MnF₂, MnO and MnTe, and NiO and Fe₂O₃ with a U, came out at 0.7 to 1.4 times their measured conductivities, but Cr₂O₃ at 3.4 times.", "Wavevectors q are in the reciprocal axes of the conventional cell.", "The values leave out spin–orbit coupling.", "The remaining notes are on the crystal's structure and ground state.", "With spin–orbit coupling a gap in r²SCAN is usually too narrow, so it needn't be nearer the real one than the gap without.", "The magnetic orders were compared without spin–orbit coupling, which is strong on Os, and can change which is lowest.", "r²SCAN can choose the wrong magnetic order, or give one to a crystal that really has none."], "caution": "Some of these results are doubtful; see the notes after them.", "values": {"conductivity_W_per_m_K": null}, "structure": {"cell": {"a": 7.423, "c": 7.359}, "sites": [["K", "3a", 0, 0, 0], ["Os", "3b", 0, 0, 0.5], ["F", "18f", 0.0627, 0.2284, 0.6529]], "relaxed_in": "r²SCAN", "starting_structure": "a measured one from the Crystallography Open Database"}, "ground_state": {"method": "r²SCAN", "program": "dft", "energy_above_hull_meV_per_atom": 0, "magnetic_order": "antiferromagnetic"}, "notes_on_the_results": {"notes": ["The conductivity isn't settled, since at 600 K the calculated widths of its phonons are on average 33.8% of their frequencies, counting none as over 100%, and we trust this perturbation theory only up to 8%. Without four-phonon scattering, whose calculated rates are unsure once they are so high, the mean width would be 6.9%. The fitted force constants give no imaginary phonon.", "The solution itself came to 0.56 W/(m K), as a mean over directions. That and the figures below may be far off, and count as no values. In our tests, crystals that were too anharmonic mostly came out at 0.4 to 0.9 times their measured conductivities, but CuI at 4 times. The force constants were fitted to the forces in 84 randomly displaced supercells, with Born charges found by perturbation theory with PBEsol+U, on the crystal as relaxed in that, with a U of 2.5 eV on Os.", "By direction, the solution came to 0.57 W/(m K) in the plane of a and b, and 0.55 along c.", "The heat capacity is 2.68 MJ/(m³ K). In displacements as large as classical thermal motion's, the cubic forces are 26% of the harmonic ones. The strongest bonds set that figure, which says little of a loosely held atom. Over all the modes, most of which carry little heat, the phonons' widths are on average 33.8% of their frequencies, and would be 6.9% without four-phonon scattering. Four-phonon collisions make 55% of the scattering of those that carry the heat.", "Half of the heat is carried by phonons below 36 cm⁻¹, and nine tenths below 263, in a spectrum that reaches 676 and whose widest gap runs from 281 to 600. Half is carried by free paths of over 0.90 nm, in modes that hold 1.8% of the heat capacity. Half is carried by phonons that are faster than 1.3 km/s, and half by those that live longer than 0.62 ps. These medians follow whichever modes still carry the heat, so more scattering can raise them.", "By frequency, in steps of 100 cm⁻¹ from zero, the shares of the heat are 74, 2, 16, 0, 0, 0 and 8%. By branch, counted from the lowest at each wavevector, the first 6 carry 25, 23, 23, 2, 1 and 1%, and the other 18 together 26%.", "These are the 8 modes with the largest shares of the heat on this mesh of 1,323 wavevectors, each with its number of equivalent wavevectors, its frequency, speed and lifetime, and their joint share: branch 3 at q = (1/7, 0, 0), ×6, 21 cm⁻¹, 2.8 km/s, 1.8 ps, 3.5%; branch 3 at q = (1/7, 0, 1/9), ×6, 24 cm⁻¹, 2.6 km/s, 2.3 ps, 3.1%; branch 1 at q = (1/7, 0, 0), ×6, 9 cm⁻¹, 1.2 km/s, 7.1 ps, 2.8%; branch 2 at q = (1/7, 0, 0), ×6, 12 cm⁻¹, 1.7 km/s, 3.3 ps, 2.3%; branch 3 at q = (0, 1/7, 1/9), ×6, 23 cm⁻¹, 2.5 km/s, 1.7 ps, 2.1%; branch 1 at q = (0, 1/7, 1/9), ×6, 15 cm⁻¹, 1.6 km/s, 2.6 ps, 1.4%; branch 1 at q = (0, 0, 1/9), ×2, 7 cm⁻¹, 1.3 km/s, 14 ps, 1.4%; branch 2 at q = (0, 0, 1/9), ×2, 7 cm⁻¹, 1.3 km/s, 14 ps, 1.4%. The modes nearest Γ also stand for the longer waves that the mesh misses, so their shares, and those of the lowest frequencies, depend on the mesh. The four-phonon rates are sampled at random, so the lifetime and share of a mode that is scattered mostly that way can be far off.", "It would be 74% higher without four-phonon scattering, the same with one isotope of each element, and the same by relaxation times. Tunnelling between modes gives 77% of it, or 0.43 W/(m K), which is left out of the shares of the heat above. Our own correction for the longest sound waves, which phono3py's mesh samples poorly, gives 2% of the conductivity. In grains of 100 nm, whose walls scatter every phonon, it is 0.56 W/(m K), or 100% as much. That includes 0.43 W/(m K) of tunnelling, which was calculated again with the walls' scattering added to the modes' widths. Of the heat in those grains, tunnelling aside, half is carried below 37 cm⁻¹ and nine tenths below 264, and the lowest three branches carry 70%. With tunnelling, the conductivity within such a grain is 0.56 W/(m K) along a, 0.56 along b and 0.55 along c. Tunnelling isn't calculated again for the mean values without four-phonon scattering and with one isotope of each element, but is held at 0.43 W/(m K).", "By the fitted force constants, the lowest optical mode at Γ is 81 cm⁻¹, moving the atoms mostly perpendicular to c, with 100% of its kinetic energy on F; and the lowest mode of the waves that double the cell, at q = (1/2, 0, 1/2), is 36 cm⁻¹, moving the atoms mostly perpendicular to c, with 63% of its kinetic energy on Os and 37% on F. Under 40 cm⁻¹ the fit can be off by tens of cm⁻¹, and can hide a weak instability. A mode can be low because its atoms are heavy, so these shares needn't show which atom is held most loosely.", "At 600 K its phonons are strongly damped. Heat then also shifts their frequencies, which is left out, and can change the value by a third or more.", "A separate calculation of its harmonic spectrum, by frozen waves, found no imaginary mode at its own wavevectors.", "The remaining notes are on the crystal's structure and ground state.", "Without a U, the gap in r²SCAN of a compound with moments on an open d shell can be several times too narrow."]}, "run_times": {"this_property": ["Drawing of randomly displaced supercells: 4 s on 4 vCPUs (AMD EPYC).", "r²SCAN single point, 68 runs (spin-polarised): from 12 s (48 atoms, 4 k-points) to 2.6 min (80 atoms, 2×2×2 k-mesh) on 4 vCPUs, summing to 50 min.", "r²SCAN single point, 20 runs (spin-polarised): from 10 s (48 atoms, 4 k-points) to 27 s (80 atoms, 4 k-points) on 16 vCPUs, summing to 5.1 min.", "PBEsol+U single point, 2 runs (16 atoms, spin-polarised): 6 s (50 k-points) and 11 s (162 k-points) on 4 vCPUs.", "PBEsol+U relaxation (16 atoms, 50 k-points, spin-polarised, 7 steps): 9 s on 4 vCPUs (Intel Xeon 6975P-C).", "PBEsol+U single point with band energies, 2 runs (16 atoms, 162 k-points, spin-polarised): 11 s (bands at 21 k-points) and 33 s (bands at 48 k-points) on 4 vCPUs (Intel Xeon 6975P-C).", "PBEsol+U DFPT permittivity and Born charges with their ground state (16 atoms, 4×4×4 k-mesh, 4×4×4 k-mesh for the field's response in a reduced basis, spin-polarised): 48 s on one H100 GPU.", "phono3py and FourPhonon, phonon Boltzmann transport with three-phonon scattering and randomly sampled four-phonon processes, after a fit of force constants to given forces (8 atoms, 1,323 three-phonon q-points): 3.3 min on 16 vCPUs (AMD EPYC).", "Together these used 5.7 vCPU-hours and 48 s of an H100."]}}